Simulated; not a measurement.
{"formula": "Mg2Si", "space_group": "Fm-3m", "property": "relaxed structure and ground state", "method": {"name": "MS2", "program": "VASP 6.6.1", "in_general": "The crystal is relaxed with density functional theory in VASP, a plane-wave PAW code, using MS2, a meta-GGA functional, with spin. DFT starts from a learned potential's guess (PET-MAD or PET-OMat) where that lies near the starting structure, and from the starting structure too where the guess goes far. A few collinear magnetic orders are tried wherever a moment survives, and the relaxation keeps the starting symmetry unless such an order lowers it. All this is at 0 K, for perfectly ordered crystals, without zero-point energy, spin–orbit coupling, a Hubbard U or long-range dispersion forces. VASP gives the energies, forces and stresses, and our own optimiser moves the atoms and the cell, with the stress corrected for the finite cutoff. In our tests, runs on one structure settled in states up to 0.17 eV per atom apart, and volumes were up to 8% too small."}, "structure": {"cell": {"a": 6.312}, "sites": [["Mg", "8c", 0.25, 0.25, 0.25], ["Si", "4a", 0, 0, 0]], "relaxed_in": "MS2", "starting_structure": "a measured one from the Crystallography Open Database", "before_relaxation": {"space_group": "Fm-3m", "cell": {"a": 6.35}, "sites": [["Mg", "8c", 0.25, 0.25, 0.25], ["Si", "4a", 0, 0, 0]]}}, "values": {"volume_Å3_per_atom": 20.96, "density_g_per_cm3": 2.03, "formation_energy_eV_per_atom": -0.151, "band_gap_eV": 0.46, "least_direct_gap_eV": 2.44, "magnetic_order": "none"}, "measured": ["Measured at an unlisted temperature: a = 6.350 Å (Zeitschrift für Metallkunde 66, 605, 1975; COD 1537740). The relaxed volume is 1.8% smaller."], "notes_on_the_results": {"notes": ["Relaxed Mg₂Si: space group Fm-3m, 3 atoms in the primitive cell, 20.96 Å³ per atom, 2.03 g/cm³", "Neighbours: Mg has 4 Si at 2.73 Å and 6 Mg at 3.16 Å. Si has 8 Mg at 2.73 Å [cube].", "Formation energy: −0.151 eV per atom, from hcp Mg (space group P6_3/mmc) and Si (space group Fd-3m).", "Magnetism: no moments survive from a start with parallel spins.", "Band gap (MS2): 0.46 eV, indirect, from Γ to X. The least direct gap is 2.44 eV, at X."]}, "run_times": {"this_calculation": ["VASP, MS2 single point, 2 runs (3 atoms): 20 s (7×7×7 k-mesh) and 22 s (4×4×4 k-mesh, spin-polarised, light settings) on 4 vCPUs (AMD EPYC).", "The learned potential PET-OMat, finite-difference Hessian to precondition DFT's relaxation (3 atoms): 11 s on 4 vCPUs (AMD EPYC).", "VASP, MS2 relaxation (3 atoms, 6×6×6 k-mesh, 3 steps): 44 s on 4 vCPUs (AMD EPYC).", "VASP, MS2 single point with band energies (3 atoms, 7×7×7 k-mesh, bands at 125 k-points): 2.2 min on 4 vCPUs (AMD EPYC).", "Together these used 15 vCPU-minutes."]}}